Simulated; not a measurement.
{"formula": "SnS2", "space_group": "P-3m1", "property": "point defect", "of": {"defect": "interstitial S"}, "method": {"name": "r²SCAN+rVV10 supercell at one k-point, searched from several starting structures in PBEsol, corrected for its size, and set against HSE06's band edges", "program": "VASP 6.6.1, with our DFT code for the band edges and the permittivity, and pydefect 0.10.1 for the correction", "known_error": "This sort of defect wasn't checked systematically, but donors' levels deeper than 0.1 eV were 0.4 eV from measured ones on average, and anion vacancies' 0.6 eV; formation energies were 0.5 eV off for Schottky and Frenkel pairs, nearly all in halides, and a like calculation of neutral oxygen vacancies was 0.8 eV off."}, "notes": ["Charges from +4 to −2 were calculated, in a supercell of 54 atoms whose images lie 11.0 Å apart. There, at one mean-value k-point, away from Γ, VASP relaxed 28 defect structures with PBEsol, and then, with r²SCAN+rVV10, the best at each charge that the defect held. A relaxation stops, often at its first step in the second functional, once it is predicted to gain under 4 meV more in the first or 8 meV in the second, and that gain is counted. One that runs out of steps may have up to 50 meV left. The size correction (after Kumagai and Oba) uses a static permittivity of 5.6 to 17.0 by axis.", "Each charge's spin was chosen in PBEsol, at a k-point that splits degenerate levels, so a higher one may be the true one. Only the nearest neighbours are listed, so longer bonds may be left out.", "The remaining notes are on the crystal's structure and ground state.", "The gap in r²SCAN+rVV10 is typically 20 to 30% too narrow, by our tests."], "caution": "Some of these results are doubtful; see the notes after them.", "values": {"host_band_gap_eV": 2.32, "stable_charges": [4, 2, 0], "further_charges_may_be_stable": true, "transition_levels": [{"charges": "+4/+2", "above_valence_band_eV": 0.82, "below_conduction_band_eV": 1.5}, {"charges": "+2/0", "above_valence_band_eV": 1.12, "below_conduction_band_eV": 1.2}], "formation_energy_with_fermi_level_at_valence_band_top_eV": {"+4": -2.59, "+3": -1.75, "+2": -0.94, "+1": 0.4, "0": 1.3}, "formation_energy_with_fermi_level_in_mid_gap_eV": 1.3, "growth_for_these_energies": {"favours_the_defect": "most", "chemical_potentials_from_elements_at_0_K_eV": {"S": 0.0}, "in_equilibrium_with": ["elemental S"]}, "opposite_growth": {"chemical_potentials_from_elements_at_0_K_eV": {"S": -0.52}, "in_equilibrium_with": ["solid Sn₂S₃ from the Materials Project"], "adds_to_formation_energy_eV": 0.52}, "capture_of_a_carrier": {"charge_before": 1, "captures": "hole", "zero_phonon_line_eV": 1.34, "relaxation_energy_eV": 1.14, "mean_phonon_energy_meV": 11, "huang_rhys_factor": 104.8, "classical_barrier_to_nonradiative_capture_eV": 0.01, "emission_peak_if_radiative_eV": null, "emission_width_at_300_K_eV": null}}, "structure": {"cell": {"a": 3.661, "c": 5.965}, "sites": [["Sn", "1a", 0, 0, 0], ["S", "2d", "1/3", "2/3", 0.2455]], "relaxed_in": "r²SCAN+rVV10", "starting_structure": "a measured one from the Crystallography Open Database"}, "ground_state": {"method": "r²SCAN+rVV10", "program": "our DFT code", "energy_above_hull_meV_per_atom": 0, "magnetic_order": "none"}, "notes_on_the_results": {"notes": ["Aligned by the mean electrostatic potential, HSE06's valence-band top lies 0.39 eV below r²SCAN+rVV10's, and its conduction-band bottom 0.19 eV above r²SCAN+rVV10's, whose gap is 1.74 eV with the supercell's settings. These values leave out spin–orbit coupling, which hardly changes the ground state's gap. Unless it is said below, a deep level stays put while those edges move, so its depth changes by that edge's shift.", "The level (+4/+2) takes more than one electron at once, but there the charge +3 lies 0.01 eV higher, so near that a negative U isn't shown. The level (+2/0) takes more than one electron at once (negative U), and there the charge +1 lies 0.22 eV higher.", "At a charge of 0, it has 1 S at 2.00 Å and 1 Sn at 2.44 Å. At a charge of +2, it has 2 S at 2.03 to 2.07 Å. At a charge of +4, it has 3 S at 2.03 to 2.15 Å.", "At a charge of +1 the defect can capture a hole from the valence-band top, which frees 1.34 eV. The atoms then move, by 10.7 amu^½ Å in mass-weighted distance, and give 1.14 eV to phonons, so the emission peaks at 0.20 eV. Of that relaxation, 0.23 eV is the correction for the cell's size, mostly for the ions' polarisation beyond it. The motion and its forces are only those within the cell. By the forces that set off that motion, the phonons' mean energy is 11 meV, and so the Huang–Rhys factor is 105. That makes the band 0.26 eV wide at half its height in the cold, and 0.58 eV at 300 K. The two states' parabolas cross 0.01 eV up, which is the classical barrier to capture without light. Any error in HSE06's gap passes into these energies. This capture is at the level (+2/+1), 1.34 eV above the valence-band top and 0.98 eV below the conduction-band bottom. That isn't among the levels above, since the state at a charge of +1 misses being stable by 0.22 eV where it comes nearest. In that state, with one unpaired electron and 43% of the atoms' spin on one S, it has 1 S at 1.96 Å. Stiff modes rule the phonons' mean energy, so the Huang–Rhys factor is a lower bound. By these energies so much of what the capture frees goes to phonons that it would hardly give light, so its peak and width are only for information. In our tests in GaN, this method's emission peaks were 0.15 to 0.9 eV too low.", "The search stops at a charge of +4, though the defect has more electrons to lose. So a level may be missing, and the formation energy too high where the Fermi level is low.", "With the Fermi level at the valence-band top, the formation energy is 7.04 eV at a charge of −2. By these runs that charge is never stable, and in a larger cell the defect may not keep it.", "With the Fermi level less than 0.65 eV above the valence-band top its energy is below zero, so it would form until it had pushed the Fermi level back."]}, "run_times": {"this_property": ["Our DFT code, r²SCAN single point, 2 runs (3 atoms): 3 s (196 k-points) and 4 s (700 k-points) on 4 vCPUs.", "Our DFT code, r²SCAN single point with band energies, 4 runs (3 atoms): from 3 s (196 k-points, bands at 32 k-points) to 7 s (288 k-points, bands at 4 k-points) on 4 vCPUs, summing to 18 s.", "Our DFT code, HSE06 single point with band energies (3 atoms, 196 k-points, bands at 3 k-points): 13 s on 16 vCPUs (AMD EPYC).", "Our DFT code, r²SCAN DFPT Γ-point phonons, permittivity and Born charges with their ground state (3 atoms, 243 k-points, further k-points of its own for the field's response): 20 s on 4 vCPUs (AMD EPYC).", "pydefect, finite-size charge corrections, 29 runs: 2 to 3 s each on 4 vCPUs, summing to 76 s.", "Its runs, timed or not, include those on the perfect crystal, and any on an element, but not those behind its hull of competing phases."]}}